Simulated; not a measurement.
{"formula": "SrNb(PO4)2", "space_group": "C2/m", "property": "band gap", "method": {"name": "HSE06, without phonons or spin–orbit coupling", "program": "dft", "known_error": "In our one test on a magnet of a 4d or 5d metal HSE06's gap was about 2 eV wider than the measured one, and in 44 magnetic insulators of 3d metals it missed by 0.7 eV on average."}, "notes": ["Whether the gap is direct is judged in the zone of the magnetic cell, which is twice as large as the crystal's primitive cell and folds its bands.", "An atomic sphere holds only a third to three quarters of a 4d or 5d ion's spin.", "The remaining notes are on the crystal's structure and ground state.", "r²SCAN can choose the wrong magnetic order, or give one to a crystal that really has none."], "caution": "The crystal's structure or ground state is in some doubt; see the notes after the results.", "values": {"band_gap_eV": 2.32, "gap_type": "indirect", "least_direct_gap_eV": 2.41, "sizes_of_the_largest_moments_within_atomic_spheres_μB": {"Nb": 0.47}}, "structure": {"cell": {"a": 8.215, "b": 5.306, "c": 7.538, "beta": 93.9}, "sites": [["Sr", "2a", 0, 0, 0], ["Nb", "2c", 0, 0, 0.5], ["P", "4i", 0.3657, 0, 0.7268], ["O", "4i", 0.2335, 0, 0.5691], ["O", "4i", 0.2978, 0, 0.9069], ["O", "8j", 0.0307, 0.2596, 0.2953]], "relaxed_in": "r²SCAN", "starting_structure": "a calculated one from the Alexandria database"}, "ground_state": {"method": "r²SCAN", "program": "dft", "energy_above_hull_meV_per_atom": 33, "band_gap_eV": 0.95, "magnetic_order": "antiferromagnetic", "kind_of_order_is_decided_in_this_method": false}, "notes_on_the_results": {"notes": ["The remaining notes are on the crystal's structure and ground state.", "The crystal's relaxation began in space group P-3m1 with 12 atoms in the primitive cell, and didn't keep that symmetry.", "The magnetic order is undecided, since the states that were compared may fill their orbitals differently.", "Against the structure on which the magnetic orders were first compared, the lowest one's relaxation strains the crystal by up to 10.0% and shifts atoms by up to 0.96 Å."]}, "run_times": {"this_property": ["HSE06 single point with band energies (24 atoms, 32 k-points, bands at 1 k-point, spin-polarised): 63 s on 16 vCPUs (AMD EPYC)."]}}